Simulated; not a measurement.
{"formula": "YCo4Zn8", "space_group": "I4/mmm", "property": "relaxed structure and formation energy", "method": {"name": "r²SCAN", "program": "dft", "known_error": "On magnetic metals in our tests, it missed measured formation enthalpies by 0.08 eV per atom and volumes by 2% on average. Its competing phases and elements may have used any of our builds. Put on one zero, their energies agreed within 0.13 meV per atom in nine of ten, but about one magnetic run in fifty ended in another state."}, "notes": ["A learned potential took the relaxation's first steps, and DFT finished it. No distortion of lower symmetry was looked for, except any that an order of spins or orbitals brings, so the crystal may be unstable against one.", "The hull is built from a list of measured and predicted phases of these elements, in the same method. Most of those were relaxed by a learned potential and then loosely by DFT, which in a few left the potential's cell as it was.", "In our tests the cohesive energies of 22 transition metals missed by 0.4 eV per atom on average, and a compound carries its elements' errors in proportion.", "The states at the Fermi level are averaged over about 0.1 eV.", "A label such as Zn1 counts that element's sites, in the structure's order.", "The formation energy is relative to hcp Y (ferromagnetic in r²SCAN, unlike the real metal; the moments lower that metal by about 40 meV per Y atom), ferromagnetic fcc Co (lower in r²SCAN than its usual form) and hcp Zn.", "Our list of phases has no other structure of this formula, so none was compared.", "r²SCAN puts the magnetic metals Cr, Fe and Co too low in energy beside many of their compounds, so one that has been made can seem unstable, most of all where that element is among its competing phases. In our tests, the formation energies of CoSb, Co₂P, Zr₂Co, HfCo₂, FeGe, FeSi and Cr₃Si lay about 0.1 to 0.2 eV per atom above measured ones, but those of Pt's alloys with Cr or Fe (CrPt₃, FePt, FePt₃ and Fe₃Pt) lay about as far below.", "r²SCAN can give a metal moments that are too large, or that the real one lacks, and can choose the wrong order."], "structure": {"cell": {"a": 8.651, "c": 4.858}, "sites": [["Y", "2a", 0, 0, 0], ["Co", "8f", 0.25, 0.25, 0.25], ["Zn", "8i", 0.3407, 0, 0], ["Zn", "8j", 0.2724, 0.5, 0]], "relaxed_in": "r²SCAN", "before_relaxation": {"source": "a calculated one from the Alexandria database", "space_group": "I4/mmm", "cell": {"a": 8.637, "c": 4.987}, "sites": [["Y", "2a", 0, 0, 0], ["Co", "8f", 0.25, 0.25, 0.25], ["Zn", "8i", 0.3395, 0, 0], ["Zn", "8j", 0.2746, 0.5, 0]]}}, "values": {"formation_energy_eV_per_atom": -0.174, "energy_above_hull_meV_per_atom": 27, "cohesive_energy_eV_per_atom": 2.85, "band_gap_eV": 0.0, "states_at_fermi_level_per_eV_per_atom": 0.39, "unenhanced_sommerfeld_coefficient_mJ_per_K2_per_mol_of_atoms": 0.92, "density_g_per_cm3": 7.74, "volume_Å3_per_atom": 13.98, "magnetic_order": "ferromagnetic", "kind_of_order_is_decided_in_this_method": true, "net_moment_μB_per_formula_unit": 5.72, "dimensions_of_bonding": 3, "is_polar": false, "nearest_neighbours_Å": {"Co–Co": 2.43, "Co–Zn": 2.49, "Y–Zn": 2.95}, "neighbours": {"Y": "12 Zn (4 at 2.95 and 8 at 3.13 Å) and 8 Co at 3.29 Å", "Co": "2 Co at 2.43 Å, 8 Zn (4 at 2.49 and 4 at 2.60 Å) and 2 Y at 3.29 Å [icosahedron]", "Zn1": "4 Co at 2.60 Å, 9 Zn (5 at 2.62 to 2.76 and 4 at 3.11 Å) and 1 Y at 2.95 Å", "Zn2": "4 Co at 2.49 Å, 6 Zn (2 at 2.62, 2 at 2.73 and 2 at 2.78 Å) and 2 Y at 3.13 Å [distorted icosahedron]"}, "lowest_mixture_of_other_formulas": [{"formula": "Y2Zn17", "space_group": "R-3m", "share_of_atoms": 0.418, "formation_energy_eV_per_atom": -0.283, "structure_is_from": "the Materials Project"}, {"formula": "Co", "share_of_atoms": 0.308}, {"formula": "Y3Zn22", "space_group": "I4_1/amd", "share_of_atoms": 0.275, "formation_energy_eV_per_atom": -0.3, "structure_is_by_analogy": true}], "energy_above_that_mixture_meV_per_atom": 27}, "notes_on_the_results": {"notes": ["The relaxed crystal is itself among the listed phases, one from Alexandria."]}, "run_times": {"relaxation_and_ground_state": ["The learned potential PET-OMat, first guess at the structure, which DFT may not use (13 atoms): 9 s on 4 vCPUs (AMD EPYC).", "r²SCAN single point, 3 runs (13 atoms): from 12 s (45 k-points, spin-polarised) to 20 s (256 k-points, spin-polarised, light settings) on 4 vCPUs (AMD EPYC), summing to 44 s.", "r²SCAN single point, 13 runs (spin-polarised): from 11 s (26 atoms, 128 k-points, light settings) to 78 s (26 atoms, 320 k-points) on 16 vCPUs, summing to 7.3 min.", "r²SCAN relaxation, 3 runs (spin-polarised): from 16 s (13 atoms, 256 k-points, 5 steps) to 61 s (26 atoms, 108 k-points, 6 steps) on 16 vCPUs (AMD EPYC), summing to 2.2 min.", "r²SCAN single point (13 atoms, 256 k-points, spin-polarised, light settings): 32 s on 16 vCPUs (AMD EPYC).", "r²SCAN relaxation, with its SCF unconverged (13 atoms, 256 k-points, spin-polarised): 2.3 min on 16 vCPUs (AMD EPYC).", "r²SCAN relaxation (13 atoms, 256 k-points, spin-polarised, 2 steps): 6.3 min on 16 vCPUs (AMD EPYC).", "r²SCAN single point with band energies (13 atoms, 640 k-points, bands at 140 k-points, spin-polarised): 31 s on 16 vCPUs (AMD EPYC).", "Together these used 5.2 vCPU-hours."]}}